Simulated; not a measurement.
{"formula": "Si2ON2", "space_group": "Cmc2_1", "property": "Seebeck coefficient against doping and temperature", "of": {"carriers": "electrons"}, "method": {"name": "Boltzmann equation at a constant relaxation time, on HSE06's bands with spin–orbit coupling, as our own script fitted them to its levels and r²SCAN's", "program": "The DFT code and BoltzTraP2 26.3.1", "known_error": "In our only tests with gaps over 1 eV in r²SCAN, on three oxides and TiCoSb, whose gaps reach 2.2 eV, it fell short of all 14 measured coefficients, typically by a third."}, "notes": ["BoltzTraP2 interpolated the bands from 139 k-points that symmetry leaves distinct, and misses further points near the edges by about 1 meV.", "Each mass is that of one parabolic band with as many electrons and the same conductivity or Seebeck coefficient.", "The values without an axis are for grains of all orientations side by side.", "While one sign of carrier conducts, the coefficient depends on how the relaxation time changes with energy, and not on its length. The second set of values has scattering in proportion to the density of states, which in doped crystals missed measurements by more, nearly always falling short, and sometimes had the wrong sign.", "The highest power factor is sought among the dopings of 10¹⁷ to 10²¹ per cm³ that give the coefficient the carriers' own sign, and leave the Fermi level within 0.5 eV of the gap.", "Doping only moves the Fermi level in the static crystal's bands, which is crude at 10²¹ per cm³. Phonon drag and polarons are left out, and whether the crystal can be so doped or so heated isn't calculated.", "The remaining notes are on the crystal's structure and ground state.", "The gap in r²SCAN is typically 20 to 30% too narrow, by our tests."], "caution": "Some of these results are doubtful; see the notes after them.", "structure": {"cell": {"a": 8.885, "b": 5.502, "c": 4.856}, "sites": [["Si", "8b", 0.1768, 0.1506, 0], ["O", "4a", 0, 0.2108, 0.0513], ["N", "8b", 0.2183, 0.1241, 0.6552]], "relaxed_in": "r²SCAN", "starting_structure": "a measured one from the Crystallography Open Database"}, "values": {"net_doping_per_cm3": [1e+18, 1e+19, 1e+20, 1e+21], "seebeck_coefficient_microvolt_per_K": {"300 K": [-394, -204, -64, null], "600 K": [-484, -289, -117, null], "900 K": [-538, -341, -159, null]}, "seebeck_coefficient_with_scattering_by_density_of_states_microvolt_per_K": {"300 K": [-344, -162, -41, null], "600 K": [-435, -242, -81, null], "900 K": [-487, -292, -115, null]}, "seebeck_coefficient_by_axis_microvolt_per_K": {"a": {"300 K": [-394, -204, -64, null], "600 K": [-485, -289, -117, null], "900 K": [-538, -342, -159, null]}, "b": {"300 K": [-394, -204, -63, null], "600 K": [-484, -288, -116, null], "900 K": [-537, -340, -158, null]}, "c": {"300 K": [-394, -204, -63, null], "600 K": [-484, -289, -117, null], "900 K": [-537, -341, -158, null]}}, "conductivity_over_relaxation_time_1e18_per_ohm_m_s": {"300 K": [0.06, 0.6, 5.8, null], "600 K": [0.059, 0.58, 5.7, null], "900 K": [0.057, 0.57, 5.5, null]}, "conductivity_over_relaxation_time_by_axis_1e18_per_ohm_m_s": {"a": {"300 K": [0.064, 0.64, 6.2, null], "600 K": [0.063, 0.63, 6.1, null], "900 K": [0.062, 0.61, 6.0, null]}, "b": {"300 K": [0.056, 0.56, 5.4, null], "600 K": [0.055, 0.55, 5.3, null], "900 K": [0.053, 0.53, 5.1, null]}, "c": {"300 K": [0.06, 0.59, 5.7, null], "600 K": [0.058, 0.58, 5.6, null], "900 K": [0.056, 0.56, 5.5, null]}}, "fermi_level_above_the_conduction_band_bottom_eV": {"300 K": [-0.05, 0.02, 0.16, null], "600 K": [-0.16, -0.04, 0.15, null], "900 K": [-0.29, -0.11, 0.12, null]}, "conductivity_mass_in_electron_masses": {"300 K": [0.47, 0.47, 0.49, null], "600 K": [0.48, 0.48, 0.5, null], "900 K": [0.49, 0.49, 0.51, null]}, "seebeck_mass_in_electron_masses": {"300 K": [0.46, 0.46, 0.47, null], "600 K": [0.46, 0.47, 0.47, null], "900 K": [0.47, 0.47, 0.48, null]}, "highest_power_factor_over_relaxation_time_1e10_W_per_m_K2_s": {"300 K": 2.8, "600 K": 7.8, "900 K": 14}, "doping_at_that_power_factor_per_cm3": {"300 K": 3e+19, "600 K": 7e+19, "900 K": 1e+20}, "seebeck_coefficient_at_that_power_factor_microvolt_per_K": {"300 K": -130, "600 K": -136, "900 K": -133}, "gap_of_these_bands_eV": 6.61}, "ground_state": {"method": "r²SCAN", "program": "dft", "energy_above_hull_meV_per_atom": 0, "magnetic_order": "none"}, "notes_on_the_results": {"notes": ["The bands are r²SCAN's, corrected by a fit to HSE06's own levels at 66 k-points. Near the edges the fit misses a point that is left out of it by about 1 meV, on average.", "The bands have a gap of 6.61 eV, against a gap of 5.61 eV in r²SCAN with spin–orbit coupling.", "Within 0.3 eV of their bottom, the conduction bands have minima at Γ (one valley).", "A null Seebeck coefficient at one doping is where the Fermi level would lie over 0.5 eV beyond the gap, which wasn't calculated."]}, "run_times": {"this_property": ["r²SCAN+SOC single point with band energies, 4 runs (10 atoms, 72 k-points): from 7 s (bands at 18 k-points) to 29 s (bands at 66 k-points) on 16 vCPUs, summing to 68 s.", "r²SCAN+SOC single point with band energies (10 atoms, 72 k-points, bands at 4 k-points): 38 s on 4 vCPUs (Intel Xeon).", "Gaussian-process model of a hybrid's correction to the bands, 3 runs: 2 s each on 4 vCPUs (AMD EPYC), summing to 6 s.", "HSE06+SOC single point with band energies, 2 runs (10 atoms, 60 k-points, light settings): 4.8 min (bands at 20 k-points) and 4.8 min (bands at 28 k-points) on 16 vCPUs (AMD EPYC).", "BoltzTraP2, band interpolation and Boltzmann transport (10 atoms, 10 bands, 139 irreducible k-points): 8 s on 4 vCPUs (AMD EPYC).", "BoltzTraP2, band interpolation and search for valleys (10 atoms, 10 bands, 139 irreducible k-points): 4 s on 4 vCPUs (AMD EPYC).", "Together these used 2.9 vCPU-hours."]}}